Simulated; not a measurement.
{"series": "Added O atoms in amorphous In–Ga oxide (In:Ga = 1:5)", "what_changes": "the site", "about": "These values are gathered from the members' own records, and the series may have further members that aren't given here. A pair of members is compared in the methods that have both. The methods disagree on it if two put it in opposite orders, each by more than any stated margin, and it's otherwise too close to tell if one is within that margin. Signs are counted likewise. A percentage is null where the mean size is within the margin. Agreement between methods doesn't show that they're right.", "quantities": [{"quantity": "the barrier of the lowest hop found at charge 0 (the O–O bond passes to another pair of O), in eV"}, {"quantity": "the level (0/−2) from the conduction edge, in eV", "methods_and_checks": ["Plane-wave PAW DFT in our DFT code, in periodic amorphous cells of about 72 metal atoms that a learned potential quenched and r²SCAN relaxed. r²SCAN found the structures, and the hybrids are single points there. DD-PBE0 has 1/ε∞ of exact exchange, and HISS is a double range-separated hybrid. Each site is an O that was chosen at random, apart from its cell's others. \"HSE06, relaxed\" is no single point, but has each structure converged again in HSE06. At each charge DFT relaxed starting structures about the site. Where a first round of those gave a form of the wanted sort, with an even number of electrons, a learned potential proposed more. The lowest form of that sort was taken, which needn't be the lowest in the cell. Where hops were searched, it then settled, step by step, into any lower minimum that it reaches with its charge kept, either over less than 0.2 eV or, if that minimum is no hop away, by a way no higher than its lowest hop. The film wasn't annealed about it. At −2 the added O is an oxide ion like the rest, and is taken to be the one that is left over when all O are matched to the perfect film's sites by the least movement. At 0 two O are bonded, as a peroxide. The first starts lay within about 3.5 Å of the chosen O, and were followed wherever they relaxed to. The charge −1, which has one hole within 4.2 Å of the added O, was searched from their forms. A single hole counts as trapped if two atoms have at least 0.45 of its spin in r²SCAN, by Hirshfeld's moments. r²SCAN tends to spread a hole, and to distort the film too little about it. It may find none where a hybrid would, and the hybrids' single points may bind one too weakly. That, or a missed form, would make the correlation energy U too low. So a hole was also relaxed in HSE06 directly, with the metals pushed back from one O near the defect, and the spin set there. It began from r²SCAN's lowest minimum, or from the form with no hole, and r²SCAN's starts may include its result. In \"HSE06, relaxed\", levels and comparisons between sites take the lower of the two forms, unless that hole went over 4.2 Å away. Where it's over 0.1 eV the lower, those comparisons leave out the other methods' values that involve this charge, as a film's means always do. They leave out those values in every method where HSE06's hole didn't stay at the defect, and r²SCAN's lies over 0.2 eV above one that spread or went elsewhere. A formation energy has the Fermi level at the same method's conduction edge, counts O from ½O₂ at rest, and has Kumagai and Oba's correction for a charge's images. A level (q/q′) is the Fermi level at which those charges' lowest forms tie. Unless they say otherwise, levels are counted from the same method's conduction edge in the perfect cell, with its atoms at rest, so a positive one is in the band. The valence edge is that cell's highest filled level, and a level under it means that the holes would rather be in the band. Two charges' forms may lie at different places, and what is calculated from both then includes the energy of that move. A site that has no such form, as one that traps nothing, has no value. At 30 sites of ten such defects in three compositions, r²SCAN's search was repeated with up to twice the starts and other random shakes. Of their 55 forms, 51 kept their energy within 0.05 eV. The other four differed by 0.3 to 0.5 eV (20 to 35% of r²SCAN's mean gap), two each way, so a search can miss a lower form. In cells four times as large, relaxed again in r²SCAN at the lower cutoff and with no new search, 55 formation energies moved by 0.13 eV, and 39 levels by 0.12 (root mean squares; both about 9% of that gap). Those of charged added O, of two holes and of two trapped electrons moved by up to 0.5. At the same structures, 16 r²SCAN levels differed in VASP by 0.04 eV, and 47 formation energies by 0.08 (root mean squares; 3 and 6% of that gap). From each method's conduction edge, 27 two-electron levels of added O, and of N, F or Cl in an O's place, lay on average 0.60 eV higher in r²SCAN than in the RPA with G₀W₀'s edge, and 0.42 higher in HSE06 (20 and 14% of G₀W₀'s gap). DD-PBE0's and HISS's differed from the RPA's by 2 and 4% of it (root mean squares). No energy or level of this defect in an amorphous film was compared with a measurement, so those and their trends with composition are unchecked. We found no sound measured energy of a peroxide of In, Ga or Zn. In crystals, the enthalpies of making Li₂O₂, SrO₂ and BaO₂ from their metals' oxides and O₂ were compared with measured ones, at 298 K and with r²SCAN's harmonic modes. HSE06's were too high by 0.29 eV for each added O (a root mean square; 49% of their size), which misses our bar of 0.2 eV, DD-PBE0's by 49%, HISS's by 41% and r²SCAN's by 27%. HSE06's changes between metals were off by 17% of the measured changes, within our bar of 50%. HSE06's gap of amorphous InGaZnO₄ is 21% under measured ones, and DD-PBE0's and HISS's are 8 to 9% over."], "members": [{"member": "cell 1, site 114", "note": "Its charges' forms lie 4.7 Å apart. A form of it settled lower while its hops were searched.", "r²SCAN": -1.15}, {"member": "cell 1, site 81", "note": "A form of it settled lower while its hops were searched.", "r²SCAN": -0.98}, {"member": "cell 2, site 125", "r²SCAN": -1.09}, {"member": "cell 2, site 98", "note": "Its charges' forms lie 5.3 Å apart.", "r²SCAN": -1.25}, {"member": "cell 3, site 161", "r²SCAN": -0.99}, {"member": "cell 3, site 95", "note": "Its charges' forms lie 2.1 Å apart. A form of it settled lower while its hops were searched.", "r²SCAN": -1.15}, {"member": "cell 4, site 140", "note": "Its charges' forms lie 2.2 Å apart.", "r²SCAN": -1.34}, {"member": "cell 4, site 73", "note": "Its charges' forms lie 3.4 Å apart. A form of it settled lower while its hops were searched.", "r²SCAN": -1.59}, {"member": "cell 5, site 119", "note": "Its charges' forms lie 7.3 Å apart. A form of it settled lower while its hops were searched.", "r²SCAN": -1.16}, {"member": "cell 5, site 147", "note": "Its charges' forms lie 5.6 Å apart."}, {"member": "cell 6, site 101", "note": "Its charges' forms lie 3.3 Å apart.", "r²SCAN": -1.09}, {"member": "cell 6, site 141", "note": "Its charges' forms lie 3.9 Å apart.", "r²SCAN": -1.04}, {"member": "cell 7, site 85", "note": "Its charges' forms lie 2.5 Å apart.", "r²SCAN": -1.18}, {"member": "cell 7, site 94", "note": "Its charges' forms lie 5.9 Å apart.", "r²SCAN": -1.37}, {"member": "cell 8, site 93", "note": "Its charges' forms lie 6.9 Å apart.", "r²SCAN": -1.19}, {"member": "cell 8, site 99", "note": "Its charges' forms lie 4.2 Å apart. A form of it settled lower while its hops were searched.", "r²SCAN": -1.25}]}, {"quantity": "the level (0/−1) from the conduction edge, in eV", "methods_and_checks": ["Plane-wave PAW DFT in our DFT code, in periodic amorphous cells of about 72 metal atoms that a learned potential quenched and r²SCAN relaxed. r²SCAN found the structures, and the hybrids are single points there. DD-PBE0 has 1/ε∞ of exact exchange, and HISS is a double range-separated hybrid. Each site is an O that was chosen at random, apart from its cell's others. \"HSE06, relaxed\" is no single point, but has each structure converged again in HSE06. At each charge DFT relaxed starting structures about the site. Where a first round of those gave a form of the wanted sort, with an even number of electrons, a learned potential proposed more. The lowest form of that sort was taken, which needn't be the lowest in the cell. Where hops were searched, it then settled, step by step, into any lower minimum that it reaches with its charge kept, either over less than 0.2 eV or, if that minimum is no hop away, by a way no higher than its lowest hop. The film wasn't annealed about it. At −2 the added O is an oxide ion like the rest, and is taken to be the one that is left over when all O are matched to the perfect film's sites by the least movement. At 0 two O are bonded, as a peroxide. The first starts lay within about 3.5 Å of the chosen O, and were followed wherever they relaxed to. The charge −1, which has one hole within 4.2 Å of the added O, was searched from their forms. A single hole counts as trapped if two atoms have at least 0.45 of its spin in r²SCAN, by Hirshfeld's moments. r²SCAN tends to spread a hole, and to distort the film too little about it. It may find none where a hybrid would, and the hybrids' single points may bind one too weakly. That, or a missed form, would make the correlation energy U too low. So a hole was also relaxed in HSE06 directly, with the metals pushed back from one O near the defect, and the spin set there. It began from r²SCAN's lowest minimum, or from the form with no hole, and r²SCAN's starts may include its result. In \"HSE06, relaxed\", levels and comparisons between sites take the lower of the two forms, unless that hole went over 4.2 Å away. Where it's over 0.1 eV the lower, those comparisons leave out the other methods' values that involve this charge, as a film's means always do. They leave out those values in every method where HSE06's hole didn't stay at the defect, and r²SCAN's lies over 0.2 eV above one that spread or went elsewhere. A formation energy has the Fermi level at the same method's conduction edge, counts O from ½O₂ at rest, and has Kumagai and Oba's correction for a charge's images. A level (q/q′) is the Fermi level at which those charges' lowest forms tie. Unless they say otherwise, levels are counted from the same method's conduction edge in the perfect cell, with its atoms at rest, so a positive one is in the band. The valence edge is that cell's highest filled level, and a level under it means that the holes would rather be in the band. Two charges' forms may lie at different places, and what is calculated from both then includes the energy of that move. A site that has no such form, as one that traps nothing, has no value. At 30 sites of ten such defects in three compositions, r²SCAN's search was repeated with up to twice the starts and other random shakes. Of their 55 forms, 51 kept their energy within 0.05 eV. The other four differed by 0.3 to 0.5 eV (20 to 35% of r²SCAN's mean gap), two each way, so a search can miss a lower form. In cells four times as large, relaxed again in r²SCAN at the lower cutoff and with no new search, 55 formation energies moved by 0.13 eV, and 39 levels by 0.12 (root mean squares; both about 9% of that gap). Those of charged added O, of two holes and of two trapped electrons moved by up to 0.5. At the same structures, 16 r²SCAN levels differed in VASP by 0.04 eV, and 47 formation energies by 0.08 (root mean squares; 3 and 6% of that gap). From each method's conduction edge, 27 two-electron levels of added O, and of N, F or Cl in an O's place, lay on average 0.60 eV higher in r²SCAN than in the RPA with G₀W₀'s edge, and 0.42 higher in HSE06 (20 and 14% of G₀W₀'s gap). DD-PBE0's and HISS's differed from the RPA's by 2 and 4% of it (root mean squares). No energy or level of this defect in an amorphous film was compared with a measurement, so those and their trends with composition are unchecked. We found no sound measured energy of a peroxide of In, Ga or Zn. In crystals, the enthalpies of making Li₂O₂, SrO₂ and BaO₂ from their metals' oxides and O₂ were compared with measured ones, at 298 K and with r²SCAN's harmonic modes. HSE06's were too high by 0.29 eV for each added O (a root mean square; 49% of their size), which misses our bar of 0.2 eV, DD-PBE0's by 49%, HISS's by 41% and r²SCAN's by 27%. HSE06's changes between metals were off by 17% of the measured changes, within our bar of 50%. HSE06's gap of amorphous InGaZnO₄ is 21% under measured ones, and DD-PBE0's and HISS's are 8 to 9% over."], "members": [{"member": "cell 1, site 114", "note": "Its charges' forms lie 4.7 Å apart. A form of it settled lower while its hops were searched.", "r²SCAN": -0.81}, {"member": "cell 1, site 81", "r²SCAN": -0.51}, {"member": "cell 2, site 125"}, {"member": "cell 2, site 98", "note": "Its charges' forms lie 5.4 Å apart.", "r²SCAN": -0.89}, {"member": "cell 3, site 161", "r²SCAN": -0.78}, {"member": "cell 3, site 95", "r²SCAN": -0.85}, {"member": "cell 4, site 140", "r²SCAN": -1.06}, {"member": "cell 4, site 73", "note": "Its charges' forms lie 3.4 Å apart. A form of it settled lower while its hops were searched.", "r²SCAN": -1.35}, {"member": "cell 5, site 119", "note": "Its charges' forms lie 4.7 Å apart. A form of it settled lower while its hops were searched.", "r²SCAN": -0.9}, {"member": "cell 5, site 147", "note": "Its charges' forms lie 7.3 Å apart.", "r²SCAN": -1.35}, {"member": "cell 6, site 101", "r²SCAN": -0.69}, {"member": "cell 6, site 141", "note": "Its charges' forms lie 3.7 Å apart.", "r²SCAN": -0.83}, {"member": "cell 7, site 85", "note": "Its charges' forms lie 2.2 Å apart.", "r²SCAN": -0.92}, {"member": "cell 7, site 94", "note": "Its charges' forms lie 5.8 Å apart.", "r²SCAN": -1.36}, {"member": "cell 8, site 93", "note": "Its charges' forms lie 6.9 Å apart.", "r²SCAN": -1.01}, {"member": "cell 8, site 99", "note": "Its charges' forms lie 2.7 Å apart.", "r²SCAN": -0.65}]}, {"quantity": "the level (−1/−2) from the conduction edge, in eV", "methods_and_checks": ["Plane-wave PAW DFT in our DFT code, in periodic amorphous cells of about 72 metal atoms that a learned potential quenched and r²SCAN relaxed. r²SCAN found the structures, and the hybrids are single points there. DD-PBE0 has 1/ε∞ of exact exchange, and HISS is a double range-separated hybrid. Each site is an O that was chosen at random, apart from its cell's others. \"HSE06, relaxed\" is no single point, but has each structure converged again in HSE06. At each charge DFT relaxed starting structures about the site. Where a first round of those gave a form of the wanted sort, with an even number of electrons, a learned potential proposed more. The lowest form of that sort was taken, which needn't be the lowest in the cell. Where hops were searched, it then settled, step by step, into any lower minimum that it reaches with its charge kept, either over less than 0.2 eV or, if that minimum is no hop away, by a way no higher than its lowest hop. The film wasn't annealed about it. At −2 the added O is an oxide ion like the rest, and is taken to be the one that is left over when all O are matched to the perfect film's sites by the least movement. At 0 two O are bonded, as a peroxide. The first starts lay within about 3.5 Å of the chosen O, and were followed wherever they relaxed to. The charge −1, which has one hole within 4.2 Å of the added O, was searched from their forms. A single hole counts as trapped if two atoms have at least 0.45 of its spin in r²SCAN, by Hirshfeld's moments. r²SCAN tends to spread a hole, and to distort the film too little about it. It may find none where a hybrid would, and the hybrids' single points may bind one too weakly. That, or a missed form, would make the correlation energy U too low. So a hole was also relaxed in HSE06 directly, with the metals pushed back from one O near the defect, and the spin set there. It began from r²SCAN's lowest minimum, or from the form with no hole, and r²SCAN's starts may include its result. In \"HSE06, relaxed\", levels and comparisons between sites take the lower of the two forms, unless that hole went over 4.2 Å away. Where it's over 0.1 eV the lower, those comparisons leave out the other methods' values that involve this charge, as a film's means always do. They leave out those values in every method where HSE06's hole didn't stay at the defect, and r²SCAN's lies over 0.2 eV above one that spread or went elsewhere. A formation energy has the Fermi level at the same method's conduction edge, counts O from ½O₂ at rest, and has Kumagai and Oba's correction for a charge's images. A level (q/q′) is the Fermi level at which those charges' lowest forms tie. Unless they say otherwise, levels are counted from the same method's conduction edge in the perfect cell, with its atoms at rest, so a positive one is in the band. The valence edge is that cell's highest filled level, and a level under it means that the holes would rather be in the band. Two charges' forms may lie at different places, and what is calculated from both then includes the energy of that move. A site that has no such form, as one that traps nothing, has no value. At 30 sites of ten such defects in three compositions, r²SCAN's search was repeated with up to twice the starts and other random shakes. Of their 55 forms, 51 kept their energy within 0.05 eV. The other four differed by 0.3 to 0.5 eV (20 to 35% of r²SCAN's mean gap), two each way, so a search can miss a lower form. In cells four times as large, relaxed again in r²SCAN at the lower cutoff and with no new search, 55 formation energies moved by 0.13 eV, and 39 levels by 0.12 (root mean squares; both about 9% of that gap). Those of charged added O, of two holes and of two trapped electrons moved by up to 0.5. At the same structures, 16 r²SCAN levels differed in VASP by 0.04 eV, and 47 formation energies by 0.08 (root mean squares; 3 and 6% of that gap). From each method's conduction edge, 27 two-electron levels of added O, and of N, F or Cl in an O's place, lay on average 0.60 eV higher in r²SCAN than in the RPA with G₀W₀'s edge, and 0.42 higher in HSE06 (20 and 14% of G₀W₀'s gap). DD-PBE0's and HISS's differed from the RPA's by 2 and 4% of it (root mean squares). No energy or level of this defect in an amorphous film was compared with a measurement, so those and their trends with composition are unchecked. We found no sound measured energy of a peroxide of In, Ga or Zn. In crystals, the enthalpies of making Li₂O₂, SrO₂ and BaO₂ from their metals' oxides and O₂ were compared with measured ones, at 298 K and with r²SCAN's harmonic modes. HSE06's were too high by 0.29 eV for each added O (a root mean square; 49% of their size), which misses our bar of 0.2 eV, DD-PBE0's by 49%, HISS's by 41% and r²SCAN's by 27%. HSE06's changes between metals were off by 17% of the measured changes, within our bar of 50%. HSE06's gap of amorphous InGaZnO₄ is 21% under measured ones, and DD-PBE0's and HISS's are 8 to 9% over."], "members": [{"member": "cell 1, site 114", "note": "A form of it settled lower while its hops were searched.", "r²SCAN": -1.49}, {"member": "cell 1, site 81", "note": "A form of it settled lower while its hops were searched.", "r²SCAN": -1.45}, {"member": "cell 2, site 125", "note": "Its charges' forms lie 2.7 Å apart.", "r²SCAN": -1.06}, {"member": "cell 2, site 98", "r²SCAN": -1.61}, {"member": "cell 3, site 161", "r²SCAN": -1.21}, {"member": "cell 3, site 95", "note": "A form of it settled lower while its hops were searched.", "r²SCAN": -1.45}, {"member": "cell 4, site 140", "r²SCAN": -1.63}, {"member": "cell 4, site 73", "r²SCAN": -1.83}, {"member": "cell 5, site 119", "note": "Its charges' forms lie 2.8 Å apart."}, {"member": "cell 5, site 147", "note": "Its charges' forms lie 2.8 Å apart."}, {"member": "cell 6, site 101", "note": "Its charges' forms lie 3.4 Å apart.", "r²SCAN": -1.49}, {"member": "cell 6, site 141", "r²SCAN": -1.26}, {"member": "cell 7, site 85", "r²SCAN": -1.44}, {"member": "cell 7, site 94"}, {"member": "cell 8, site 93"}, {"member": "cell 8, site 99", "note": "Its charges' forms lie 3.4 Å apart. A form of it settled lower while its hops were searched."}]}, {"quantity": "the level (0/−2) over the valence edge, in eV", "methods_and_checks": ["Plane-wave PAW DFT in our DFT code, in periodic amorphous cells of about 72 metal atoms that a learned potential quenched and r²SCAN relaxed. r²SCAN found the structures, and the hybrids are single points there. DD-PBE0 has 1/ε∞ of exact exchange, and HISS is a double range-separated hybrid. Each site is an O that was chosen at random, apart from its cell's others. \"HSE06, relaxed\" is no single point, but has each structure converged again in HSE06. At each charge DFT relaxed starting structures about the site. Where a first round of those gave a form of the wanted sort, with an even number of electrons, a learned potential proposed more. The lowest form of that sort was taken, which needn't be the lowest in the cell. Where hops were searched, it then settled, step by step, into any lower minimum that it reaches with its charge kept, either over less than 0.2 eV or, if that minimum is no hop away, by a way no higher than its lowest hop. The film wasn't annealed about it. At −2 the added O is an oxide ion like the rest, and is taken to be the one that is left over when all O are matched to the perfect film's sites by the least movement. At 0 two O are bonded, as a peroxide. The first starts lay within about 3.5 Å of the chosen O, and were followed wherever they relaxed to. The charge −1, which has one hole within 4.2 Å of the added O, was searched from their forms. A single hole counts as trapped if two atoms have at least 0.45 of its spin in r²SCAN, by Hirshfeld's moments. r²SCAN tends to spread a hole, and to distort the film too little about it. It may find none where a hybrid would, and the hybrids' single points may bind one too weakly. That, or a missed form, would make the correlation energy U too low. So a hole was also relaxed in HSE06 directly, with the metals pushed back from one O near the defect, and the spin set there. It began from r²SCAN's lowest minimum, or from the form with no hole, and r²SCAN's starts may include its result. In \"HSE06, relaxed\", levels and comparisons between sites take the lower of the two forms, unless that hole went over 4.2 Å away. Where it's over 0.1 eV the lower, those comparisons leave out the other methods' values that involve this charge, as a film's means always do. They leave out those values in every method where HSE06's hole didn't stay at the defect, and r²SCAN's lies over 0.2 eV above one that spread or went elsewhere. A formation energy has the Fermi level at the same method's conduction edge, counts O from ½O₂ at rest, and has Kumagai and Oba's correction for a charge's images. A level (q/q′) is the Fermi level at which those charges' lowest forms tie. Unless they say otherwise, levels are counted from the same method's conduction edge in the perfect cell, with its atoms at rest, so a positive one is in the band. The valence edge is that cell's highest filled level, and a level under it means that the holes would rather be in the band. Two charges' forms may lie at different places, and what is calculated from both then includes the energy of that move. A site that has no such form, as one that traps nothing, has no value. At 30 sites of ten such defects in three compositions, r²SCAN's search was repeated with up to twice the starts and other random shakes. Of their 55 forms, 51 kept their energy within 0.05 eV. The other four differed by 0.3 to 0.5 eV (20 to 35% of r²SCAN's mean gap), two each way, so a search can miss a lower form. In cells four times as large, relaxed again in r²SCAN at the lower cutoff and with no new search, 55 formation energies moved by 0.13 eV, and 39 levels by 0.12 (root mean squares; both about 9% of that gap). Those of charged added O, of two holes and of two trapped electrons moved by up to 0.5. At the same structures, 16 r²SCAN levels differed in VASP by 0.04 eV, and 47 formation energies by 0.08 (root mean squares; 3 and 6% of that gap). From each method's conduction edge, 27 two-electron levels of added O, and of N, F or Cl in an O's place, lay on average 0.60 eV higher in r²SCAN than in the RPA with G₀W₀'s edge, and 0.42 higher in HSE06 (20 and 14% of G₀W₀'s gap). DD-PBE0's and HISS's differed from the RPA's by 2 and 4% of it (root mean squares). No energy or level of this defect in an amorphous film was compared with a measurement, so those and their trends with composition are unchecked. We found no sound measured energy of a peroxide of In, Ga or Zn. In crystals, the enthalpies of making Li₂O₂, SrO₂ and BaO₂ from their metals' oxides and O₂ were compared with measured ones, at 298 K and with r²SCAN's harmonic modes. HSE06's were too high by 0.29 eV for each added O (a root mean square; 49% of their size), which misses our bar of 0.2 eV, DD-PBE0's by 49%, HISS's by 41% and r²SCAN's by 27%. HSE06's changes between metals were off by 17% of the measured changes, within our bar of 50%. HSE06's gap of amorphous InGaZnO₄ is 21% under measured ones, and DD-PBE0's and HISS's are 8 to 9% over."], "members": [{"member": "cell 1, site 114", "note": "Its charges' forms lie 4.7 Å apart. A form of it settled lower while its hops were searched.", "r²SCAN": 0.94}, {"member": "cell 1, site 81", "note": "A form of it settled lower while its hops were searched."}, {"member": "cell 2, site 125", "r²SCAN": 0.98}, {"member": "cell 2, site 98", "note": "Its charges' forms lie 5.3 Å apart.", "r²SCAN": 0.81}, {"member": "cell 3, site 161", "r²SCAN": 1.08}, {"member": "cell 3, site 95", "note": "Its charges' forms lie 2.1 Å apart. A form of it settled lower while its hops were searched.", "r²SCAN": 0.92}, {"member": "cell 4, site 140", "note": "Its charges' forms lie 2.2 Å apart.", "r²SCAN": 0.67}, {"member": "cell 4, site 73", "note": "Its charges' forms lie 3.4 Å apart. A form of it settled lower while its hops were searched.", "r²SCAN": 0.43}, {"member": "cell 5, site 119", "note": "Its charges' forms lie 7.3 Å apart. A form of it settled lower while its hops were searched.", "r²SCAN": 0.99}, {"member": "cell 5, site 147", "note": "Its charges' forms lie 5.6 Å apart.", "r²SCAN": 0.77}, {"member": "cell 6, site 101", "note": "Its charges' forms lie 3.3 Å apart.", "r²SCAN": 0.59}, {"member": "cell 6, site 141", "note": "Its charges' forms lie 3.9 Å apart.", "r²SCAN": 0.63}, {"member": "cell 7, site 85", "note": "Its charges' forms lie 2.5 Å apart.", "r²SCAN": 0.86}, {"member": "cell 7, site 94", "note": "Its charges' forms lie 5.9 Å apart.", "r²SCAN": 0.67}, {"member": "cell 8, site 93", "note": "Its charges' forms lie 6.9 Å apart.", "r²SCAN": 0.72}, {"member": "cell 8, site 99", "note": "Its charges' forms lie 4.2 Å apart. A form of it settled lower while its hops were searched.", "r²SCAN": 0.67}]}, {"quantity": "the level (0/−1) over the valence edge, in eV", "methods_and_checks": ["Plane-wave PAW DFT in our DFT code, in periodic amorphous cells of about 72 metal atoms that a learned potential quenched and r²SCAN relaxed. r²SCAN found the structures, and the hybrids are single points there. DD-PBE0 has 1/ε∞ of exact exchange, and HISS is a double range-separated hybrid. Each site is an O that was chosen at random, apart from its cell's others. \"HSE06, relaxed\" is no single point, but has each structure converged again in HSE06. At each charge DFT relaxed starting structures about the site. Where a first round of those gave a form of the wanted sort, with an even number of electrons, a learned potential proposed more. The lowest form of that sort was taken, which needn't be the lowest in the cell. Where hops were searched, it then settled, step by step, into any lower minimum that it reaches with its charge kept, either over less than 0.2 eV or, if that minimum is no hop away, by a way no higher than its lowest hop. The film wasn't annealed about it. At −2 the added O is an oxide ion like the rest, and is taken to be the one that is left over when all O are matched to the perfect film's sites by the least movement. At 0 two O are bonded, as a peroxide. The first starts lay within about 3.5 Å of the chosen O, and were followed wherever they relaxed to. The charge −1, which has one hole within 4.2 Å of the added O, was searched from their forms. A single hole counts as trapped if two atoms have at least 0.45 of its spin in r²SCAN, by Hirshfeld's moments. r²SCAN tends to spread a hole, and to distort the film too little about it. It may find none where a hybrid would, and the hybrids' single points may bind one too weakly. That, or a missed form, would make the correlation energy U too low. So a hole was also relaxed in HSE06 directly, with the metals pushed back from one O near the defect, and the spin set there. It began from r²SCAN's lowest minimum, or from the form with no hole, and r²SCAN's starts may include its result. In \"HSE06, relaxed\", levels and comparisons between sites take the lower of the two forms, unless that hole went over 4.2 Å away. Where it's over 0.1 eV the lower, those comparisons leave out the other methods' values that involve this charge, as a film's means always do. They leave out those values in every method where HSE06's hole didn't stay at the defect, and r²SCAN's lies over 0.2 eV above one that spread or went elsewhere. A formation energy has the Fermi level at the same method's conduction edge, counts O from ½O₂ at rest, and has Kumagai and Oba's correction for a charge's images. A level (q/q′) is the Fermi level at which those charges' lowest forms tie. Unless they say otherwise, levels are counted from the same method's conduction edge in the perfect cell, with its atoms at rest, so a positive one is in the band. The valence edge is that cell's highest filled level, and a level under it means that the holes would rather be in the band. Two charges' forms may lie at different places, and what is calculated from both then includes the energy of that move. A site that has no such form, as one that traps nothing, has no value. At 30 sites of ten such defects in three compositions, r²SCAN's search was repeated with up to twice the starts and other random shakes. Of their 55 forms, 51 kept their energy within 0.05 eV. The other four differed by 0.3 to 0.5 eV (20 to 35% of r²SCAN's mean gap), two each way, so a search can miss a lower form. In cells four times as large, relaxed again in r²SCAN at the lower cutoff and with no new search, 55 formation energies moved by 0.13 eV, and 39 levels by 0.12 (root mean squares; both about 9% of that gap). Those of charged added O, of two holes and of two trapped electrons moved by up to 0.5. At the same structures, 16 r²SCAN levels differed in VASP by 0.04 eV, and 47 formation energies by 0.08 (root mean squares; 3 and 6% of that gap). From each method's conduction edge, 27 two-electron levels of added O, and of N, F or Cl in an O's place, lay on average 0.60 eV higher in r²SCAN than in the RPA with G₀W₀'s edge, and 0.42 higher in HSE06 (20 and 14% of G₀W₀'s gap). DD-PBE0's and HISS's differed from the RPA's by 2 and 4% of it (root mean squares). No energy or level of this defect in an amorphous film was compared with a measurement, so those and their trends with composition are unchecked. We found no sound measured energy of a peroxide of In, Ga or Zn. In crystals, the enthalpies of making Li₂O₂, SrO₂ and BaO₂ from their metals' oxides and O₂ were compared with measured ones, at 298 K and with r²SCAN's harmonic modes. HSE06's were too high by 0.29 eV for each added O (a root mean square; 49% of their size), which misses our bar of 0.2 eV, DD-PBE0's by 49%, HISS's by 41% and r²SCAN's by 27%. HSE06's changes between metals were off by 17% of the measured changes, within our bar of 50%. HSE06's gap of amorphous InGaZnO₄ is 21% under measured ones, and DD-PBE0's and HISS's are 8 to 9% over."], "members": [{"member": "cell 1, site 114", "note": "Its charges' forms lie 4.7 Å apart. A form of it settled lower while its hops were searched.", "r²SCAN": 1.28}, {"member": "cell 1, site 81", "r²SCAN": 1.58}, {"member": "cell 2, site 125", "r²SCAN": 0.95}, {"member": "cell 2, site 98", "note": "Its charges' forms lie 5.4 Å apart.", "r²SCAN": 1.17}, {"member": "cell 3, site 161", "r²SCAN": 1.3}, {"member": "cell 3, site 95"}, {"member": "cell 4, site 140", "r²SCAN": 0.96}, {"member": "cell 4, site 73", "note": "Its charges' forms lie 3.4 Å apart. A form of it settled lower while its hops were searched.", "r²SCAN": 0.67}, {"member": "cell 5, site 119", "note": "Its charges' forms lie 4.7 Å apart. A form of it settled lower while its hops were searched.", "r²SCAN": 1.25}, {"member": "cell 5, site 147", "note": "Its charges' forms lie 7.3 Å apart.", "r²SCAN": 0.8}, {"member": "cell 6, site 101", "r²SCAN": 0.99}, {"member": "cell 6, site 141", "note": "Its charges' forms lie 3.7 Å apart.", "r²SCAN": 0.85}, {"member": "cell 7, site 85", "note": "Its charges' forms lie 2.2 Å apart.", "r²SCAN": 1.12}, {"member": "cell 7, site 94", "note": "Its charges' forms lie 5.8 Å apart.", "r²SCAN": 0.68}, {"member": "cell 8, site 93", "note": "Its charges' forms lie 6.9 Å apart.", "r²SCAN": 0.91}, {"member": "cell 8, site 99", "note": "Its charges' forms lie 2.7 Å apart.", "r²SCAN": 1.26}]}, {"quantity": "the level (−1/−2) over the valence edge, in eV", "methods_and_checks": ["Plane-wave PAW DFT in our DFT code, in periodic amorphous cells of about 72 metal atoms that a learned potential quenched and r²SCAN relaxed. r²SCAN found the structures, and the hybrids are single points there. DD-PBE0 has 1/ε∞ of exact exchange, and HISS is a double range-separated hybrid. Each site is an O that was chosen at random, apart from its cell's others. \"HSE06, relaxed\" is no single point, but has each structure converged again in HSE06. At each charge DFT relaxed starting structures about the site. Where a first round of those gave a form of the wanted sort, with an even number of electrons, a learned potential proposed more. The lowest form of that sort was taken, which needn't be the lowest in the cell. Where hops were searched, it then settled, step by step, into any lower minimum that it reaches with its charge kept, either over less than 0.2 eV or, if that minimum is no hop away, by a way no higher than its lowest hop. The film wasn't annealed about it. At −2 the added O is an oxide ion like the rest, and is taken to be the one that is left over when all O are matched to the perfect film's sites by the least movement. At 0 two O are bonded, as a peroxide. The first starts lay within about 3.5 Å of the chosen O, and were followed wherever they relaxed to. The charge −1, which has one hole within 4.2 Å of the added O, was searched from their forms. A single hole counts as trapped if two atoms have at least 0.45 of its spin in r²SCAN, by Hirshfeld's moments. r²SCAN tends to spread a hole, and to distort the film too little about it. It may find none where a hybrid would, and the hybrids' single points may bind one too weakly. That, or a missed form, would make the correlation energy U too low. So a hole was also relaxed in HSE06 directly, with the metals pushed back from one O near the defect, and the spin set there. It began from r²SCAN's lowest minimum, or from the form with no hole, and r²SCAN's starts may include its result. In \"HSE06, relaxed\", levels and comparisons between sites take the lower of the two forms, unless that hole went over 4.2 Å away. Where it's over 0.1 eV the lower, those comparisons leave out the other methods' values that involve this charge, as a film's means always do. They leave out those values in every method where HSE06's hole didn't stay at the defect, and r²SCAN's lies over 0.2 eV above one that spread or went elsewhere. A formation energy has the Fermi level at the same method's conduction edge, counts O from ½O₂ at rest, and has Kumagai and Oba's correction for a charge's images. A level (q/q′) is the Fermi level at which those charges' lowest forms tie. Unless they say otherwise, levels are counted from the same method's conduction edge in the perfect cell, with its atoms at rest, so a positive one is in the band. The valence edge is that cell's highest filled level, and a level under it means that the holes would rather be in the band. Two charges' forms may lie at different places, and what is calculated from both then includes the energy of that move. A site that has no such form, as one that traps nothing, has no value. At 30 sites of ten such defects in three compositions, r²SCAN's search was repeated with up to twice the starts and other random shakes. Of their 55 forms, 51 kept their energy within 0.05 eV. The other four differed by 0.3 to 0.5 eV (20 to 35% of r²SCAN's mean gap), two each way, so a search can miss a lower form. In cells four times as large, relaxed again in r²SCAN at the lower cutoff and with no new search, 55 formation energies moved by 0.13 eV, and 39 levels by 0.12 (root mean squares; both about 9% of that gap). Those of charged added O, of two holes and of two trapped electrons moved by up to 0.5. At the same structures, 16 r²SCAN levels differed in VASP by 0.04 eV, and 47 formation energies by 0.08 (root mean squares; 3 and 6% of that gap). From each method's conduction edge, 27 two-electron levels of added O, and of N, F or Cl in an O's place, lay on average 0.60 eV higher in r²SCAN than in the RPA with G₀W₀'s edge, and 0.42 higher in HSE06 (20 and 14% of G₀W₀'s gap). DD-PBE0's and HISS's differed from the RPA's by 2 and 4% of it (root mean squares). No energy or level of this defect in an amorphous film was compared with a measurement, so those and their trends with composition are unchecked. We found no sound measured energy of a peroxide of In, Ga or Zn. In crystals, the enthalpies of making Li₂O₂, SrO₂ and BaO₂ from their metals' oxides and O₂ were compared with measured ones, at 298 K and with r²SCAN's harmonic modes. HSE06's were too high by 0.29 eV for each added O (a root mean square; 49% of their size), which misses our bar of 0.2 eV, DD-PBE0's by 49%, HISS's by 41% and r²SCAN's by 27%. HSE06's changes between metals were off by 17% of the measured changes, within our bar of 50%. HSE06's gap of amorphous InGaZnO₄ is 21% under measured ones, and DD-PBE0's and HISS's are 8 to 9% over."], "members": [{"member": "cell 1, site 114", "note": "A form of it settled lower while its hops were searched.", "r²SCAN": 0.6}, {"member": "cell 1, site 81", "note": "A form of it settled lower while its hops were searched.", "r²SCAN": 0.64}, {"member": "cell 2, site 125", "note": "Its charges' forms lie 2.7 Å apart.", "r²SCAN": 1.0}, {"member": "cell 2, site 98", "r²SCAN": 0.46}, {"member": "cell 3, site 161", "r²SCAN": 0.86}, {"member": "cell 3, site 95", "note": "A form of it settled lower while its hops were searched.", "r²SCAN": 0.63}, {"member": "cell 4, site 140", "r²SCAN": 0.39}, {"member": "cell 4, site 73", "r²SCAN": 0.19}, {"member": "cell 5, site 119", "note": "Its charges' forms lie 2.8 Å apart.", "r²SCAN": 0.74}, {"member": "cell 5, site 147", "note": "Its charges' forms lie 2.8 Å apart.", "r²SCAN": 0.74}, {"member": "cell 6, site 101", "note": "Its charges' forms lie 3.4 Å apart.", "r²SCAN": 0.19}, {"member": "cell 6, site 141", "r²SCAN": 0.42}, {"member": "cell 7, site 85", "r²SCAN": 0.61}, {"member": "cell 7, site 94", "r²SCAN": 0.66}, {"member": "cell 8, site 93"}, {"member": "cell 8, site 99", "note": "Its charges' forms lie 3.4 Å apart. A form of it settled lower while its hops were searched.", "r²SCAN": 0.08}]}, {"quantity": "the correlation energy U, which is the second electron's level less the first's, in eV", "methods_and_checks": ["Plane-wave PAW DFT in our DFT code, in periodic amorphous cells of about 72 metal atoms that a learned potential quenched and r²SCAN relaxed. r²SCAN found the structures, and the hybrids are single points there. DD-PBE0 has 1/ε∞ of exact exchange, and HISS is a double range-separated hybrid. Each site is an O that was chosen at random, apart from its cell's others. \"HSE06, relaxed\" is no single point, but has each structure converged again in HSE06. At each charge DFT relaxed starting structures about the site. Where a first round of those gave a form of the wanted sort, with an even number of electrons, a learned potential proposed more. The lowest form of that sort was taken, which needn't be the lowest in the cell. Where hops were searched, it then settled, step by step, into any lower minimum that it reaches with its charge kept, either over less than 0.2 eV or, if that minimum is no hop away, by a way no higher than its lowest hop. The film wasn't annealed about it. At −2 the added O is an oxide ion like the rest, and is taken to be the one that is left over when all O are matched to the perfect film's sites by the least movement. At 0 two O are bonded, as a peroxide. The first starts lay within about 3.5 Å of the chosen O, and were followed wherever they relaxed to. The charge −1, which has one hole within 4.2 Å of the added O, was searched from their forms. A single hole counts as trapped if two atoms have at least 0.45 of its spin in r²SCAN, by Hirshfeld's moments. r²SCAN tends to spread a hole, and to distort the film too little about it. It may find none where a hybrid would, and the hybrids' single points may bind one too weakly. That, or a missed form, would make the correlation energy U too low. So a hole was also relaxed in HSE06 directly, with the metals pushed back from one O near the defect, and the spin set there. It began from r²SCAN's lowest minimum, or from the form with no hole, and r²SCAN's starts may include its result. In \"HSE06, relaxed\", levels and comparisons between sites take the lower of the two forms, unless that hole went over 4.2 Å away. Where it's over 0.1 eV the lower, those comparisons leave out the other methods' values that involve this charge, as a film's means always do. They leave out those values in every method where HSE06's hole didn't stay at the defect, and r²SCAN's lies over 0.2 eV above one that spread or went elsewhere. A formation energy has the Fermi level at the same method's conduction edge, counts O from ½O₂ at rest, and has Kumagai and Oba's correction for a charge's images. A level (q/q′) is the Fermi level at which those charges' lowest forms tie. Unless they say otherwise, levels are counted from the same method's conduction edge in the perfect cell, with its atoms at rest, so a positive one is in the band. The valence edge is that cell's highest filled level, and a level under it means that the holes would rather be in the band. Two charges' forms may lie at different places, and what is calculated from both then includes the energy of that move. A site that has no such form, as one that traps nothing, has no value. At 30 sites of ten such defects in three compositions, r²SCAN's search was repeated with up to twice the starts and other random shakes. Of their 55 forms, 51 kept their energy within 0.05 eV. The other four differed by 0.3 to 0.5 eV (20 to 35% of r²SCAN's mean gap), two each way, so a search can miss a lower form. In cells four times as large, relaxed again in r²SCAN at the lower cutoff and with no new search, 55 formation energies moved by 0.13 eV, and 39 levels by 0.12 (root mean squares; both about 9% of that gap). Those of charged added O, of two holes and of two trapped electrons moved by up to 0.5. At the same structures, 16 r²SCAN levels differed in VASP by 0.04 eV, and 47 formation energies by 0.08 (root mean squares; 3 and 6% of that gap). From each method's conduction edge, 27 two-electron levels of added O, and of N, F or Cl in an O's place, lay on average 0.60 eV higher in r²SCAN than in the RPA with G₀W₀'s edge, and 0.42 higher in HSE06 (20 and 14% of G₀W₀'s gap). DD-PBE0's and HISS's differed from the RPA's by 2 and 4% of it (root mean squares). No energy or level of this defect in an amorphous film was compared with a measurement, so those and their trends with composition are unchecked. We found no sound measured energy of a peroxide of In, Ga or Zn. In crystals, the enthalpies of making Li₂O₂, SrO₂ and BaO₂ from their metals' oxides and O₂ were compared with measured ones, at 298 K and with r²SCAN's harmonic modes. HSE06's were too high by 0.29 eV for each added O (a root mean square; 49% of their size), which misses our bar of 0.2 eV, DD-PBE0's by 49%, HISS's by 41% and r²SCAN's by 27%. HSE06's changes between metals were off by 17% of the measured changes, within our bar of 50%. HSE06's gap of amorphous InGaZnO₄ is 21% under measured ones, and DD-PBE0's and HISS's are 8 to 9% over."], "members": [{"member": "cell 1, site 114", "note": "Its charges' forms lie up to 4.7 Å apart. A form of it settled lower while its hops were searched.", "r²SCAN": -0.68}, {"member": "cell 1, site 81", "note": "A form of it settled lower while its hops were searched.", "r²SCAN": -0.94}, {"member": "cell 2, site 125", "note": "Its charges' forms lie up to 2.7 Å apart.", "r²SCAN": 0.05}, {"member": "cell 2, site 98", "note": "Its charges' forms lie up to 5.4 Å apart.", "r²SCAN": -0.72}, {"member": "cell 3, site 161", "r²SCAN": -0.43}, {"member": "cell 3, site 95", "note": "Its charges' forms lie up to 2.1 Å apart. A form of it settled lower while its hops were searched.", "r²SCAN": -0.59}, {"member": "cell 4, site 140", "note": "Its charges' forms lie up to 2.2 Å apart.", "r²SCAN": -0.57}, {"member": "cell 4, site 73", "note": "Its charges' forms lie up to 3.4 Å apart. A form of it settled lower while its hops were searched.", "r²SCAN": -0.48}, {"member": "cell 5, site 119", "note": "Its charges' forms lie up to 7.3 Å apart. A form of it settled lower while its hops were searched.", "r²SCAN": -0.51}, {"member": "cell 5, site 147", "note": "Its charges' forms lie up to 7.3 Å apart.", "r²SCAN": -0.06}, {"member": "cell 6, site 101", "note": "Its charges' forms lie up to 3.4 Å apart.", "r²SCAN": -0.79}, {"member": "cell 6, site 141", "note": "Its charges' forms lie up to 3.9 Å apart.", "r²SCAN": -0.44}, {"member": "cell 7, site 85", "note": "Its charges' forms lie up to 2.5 Å apart.", "r²SCAN": -0.52}, {"member": "cell 7, site 94", "note": "Its charges' forms lie up to 5.9 Å apart.", "r²SCAN": -0.02}, {"member": "cell 8, site 93", "note": "Its charges' forms lie up to 6.9 Å apart."}, {"member": "cell 8, site 99", "note": "Its charges' forms lie up to 4.2 Å apart. A form of it settled lower while its hops were searched.", "r²SCAN": -1.19}]}, {"quantity": "the formation energy at charge 0, in eV", "methods_and_checks": ["Plane-wave PAW DFT in our DFT code, in periodic amorphous cells of about 72 metal atoms that a learned potential quenched and r²SCAN relaxed. r²SCAN found the structures, and the hybrids are single points there. DD-PBE0 has 1/ε∞ of exact exchange, and HISS is a double range-separated hybrid. Each site is an O that was chosen at random, apart from its cell's others. \"HSE06, relaxed\" is no single point, but has each structure converged again in HSE06. At each charge DFT relaxed starting structures about the site. Where a first round of those gave a form of the wanted sort, with an even number of electrons, a learned potential proposed more. The lowest form of that sort was taken, which needn't be the lowest in the cell. Where hops were searched, it then settled, step by step, into any lower minimum that it reaches with its charge kept, either over less than 0.2 eV or, if that minimum is no hop away, by a way no higher than its lowest hop. The film wasn't annealed about it. At −2 the added O is an oxide ion like the rest, and is taken to be the one that is left over when all O are matched to the perfect film's sites by the least movement. At 0 two O are bonded, as a peroxide. The first starts lay within about 3.5 Å of the chosen O, and were followed wherever they relaxed to. The charge −1, which has one hole within 4.2 Å of the added O, was searched from their forms. A single hole counts as trapped if two atoms have at least 0.45 of its spin in r²SCAN, by Hirshfeld's moments. r²SCAN tends to spread a hole, and to distort the film too little about it. It may find none where a hybrid would, and the hybrids' single points may bind one too weakly. That, or a missed form, would make the correlation energy U too low. So a hole was also relaxed in HSE06 directly, with the metals pushed back from one O near the defect, and the spin set there. It began from r²SCAN's lowest minimum, or from the form with no hole, and r²SCAN's starts may include its result. In \"HSE06, relaxed\", levels and comparisons between sites take the lower of the two forms, unless that hole went over 4.2 Å away. Where it's over 0.1 eV the lower, those comparisons leave out the other methods' values that involve this charge, as a film's means always do. They leave out those values in every method where HSE06's hole didn't stay at the defect, and r²SCAN's lies over 0.2 eV above one that spread or went elsewhere. A formation energy has the Fermi level at the same method's conduction edge, counts O from ½O₂ at rest, and has Kumagai and Oba's correction for a charge's images. A level (q/q′) is the Fermi level at which those charges' lowest forms tie. Unless they say otherwise, levels are counted from the same method's conduction edge in the perfect cell, with its atoms at rest, so a positive one is in the band. The valence edge is that cell's highest filled level, and a level under it means that the holes would rather be in the band. Two charges' forms may lie at different places, and what is calculated from both then includes the energy of that move. A site that has no such form, as one that traps nothing, has no value. At 30 sites of ten such defects in three compositions, r²SCAN's search was repeated with up to twice the starts and other random shakes. Of their 55 forms, 51 kept their energy within 0.05 eV. The other four differed by 0.3 to 0.5 eV (20 to 35% of r²SCAN's mean gap), two each way, so a search can miss a lower form. In cells four times as large, relaxed again in r²SCAN at the lower cutoff and with no new search, 55 formation energies moved by 0.13 eV, and 39 levels by 0.12 (root mean squares; both about 9% of that gap). Those of charged added O, of two holes and of two trapped electrons moved by up to 0.5. At the same structures, 16 r²SCAN levels differed in VASP by 0.04 eV, and 47 formation energies by 0.08 (root mean squares; 3 and 6% of that gap). From each method's conduction edge, 27 two-electron levels of added O, and of N, F or Cl in an O's place, lay on average 0.60 eV higher in r²SCAN than in the RPA with G₀W₀'s edge, and 0.42 higher in HSE06 (20 and 14% of G₀W₀'s gap). DD-PBE0's and HISS's differed from the RPA's by 2 and 4% of it (root mean squares). No energy or level of this defect in an amorphous film was compared with a measurement, so those and their trends with composition are unchecked. We found no sound measured energy of a peroxide of In, Ga or Zn. In crystals, the enthalpies of making Li₂O₂, SrO₂ and BaO₂ from their metals' oxides and O₂ were compared with measured ones, at 298 K and with r²SCAN's harmonic modes. HSE06's were too high by 0.29 eV for each added O (a root mean square; 49% of their size), which misses our bar of 0.2 eV, DD-PBE0's by 49%, HISS's by 41% and r²SCAN's by 27%. HSE06's changes between metals were off by 17% of the measured changes, within our bar of 50%. HSE06's gap of amorphous InGaZnO₄ is 21% under measured ones, and DD-PBE0's and HISS's are 8 to 9% over."], "members": [{"member": "cell 1, site 114", "note": "A form of it settled lower while its hops were searched.", "r²SCAN": 0.92}, {"member": "cell 1, site 81", "r²SCAN": 0.74}, {"member": "cell 2, site 125", "r²SCAN": 0.81}, {"member": "cell 2, site 98", "r²SCAN": 0.91}, {"member": "cell 3, site 161", "r²SCAN": 0.46}, {"member": "cell 3, site 95", "r²SCAN": 0.85}, {"member": "cell 4, site 140", "r²SCAN": 0.96}, {"member": "cell 4, site 73", "note": "A form of it settled lower while its hops were searched.", "r²SCAN": 0.61}, {"member": "cell 5, site 119", "note": "A form of it settled lower while its hops were searched.", "r²SCAN": 0.61}, {"member": "cell 5, site 147", "r²SCAN": 1.05}, {"member": "cell 6, site 101", "r²SCAN": 0.93}, {"member": "cell 6, site 141", "r²SCAN": 1.1}, {"member": "cell 7, site 85", "r²SCAN": 0.88}, {"member": "cell 7, site 94", "r²SCAN": 1.07}, {"member": "cell 8, site 93", "r²SCAN": 0.97}, {"member": "cell 8, site 99", "r²SCAN": 0.82}]}, {"quantity": "the formation energy at charge −1, in eV", "methods_and_checks": ["Plane-wave PAW DFT in our DFT code, in periodic amorphous cells of about 72 metal atoms that a learned potential quenched and r²SCAN relaxed. r²SCAN found the structures, and the hybrids are single points there. DD-PBE0 has 1/ε∞ of exact exchange, and HISS is a double range-separated hybrid. Each site is an O that was chosen at random, apart from its cell's others. \"HSE06, relaxed\" is no single point, but has each structure converged again in HSE06. At each charge DFT relaxed starting structures about the site. Where a first round of those gave a form of the wanted sort, with an even number of electrons, a learned potential proposed more. The lowest form of that sort was taken, which needn't be the lowest in the cell. Where hops were searched, it then settled, step by step, into any lower minimum that it reaches with its charge kept, either over less than 0.2 eV or, if that minimum is no hop away, by a way no higher than its lowest hop. The film wasn't annealed about it. At −2 the added O is an oxide ion like the rest, and is taken to be the one that is left over when all O are matched to the perfect film's sites by the least movement. At 0 two O are bonded, as a peroxide. The first starts lay within about 3.5 Å of the chosen O, and were followed wherever they relaxed to. The charge −1, which has one hole within 4.2 Å of the added O, was searched from their forms. A single hole counts as trapped if two atoms have at least 0.45 of its spin in r²SCAN, by Hirshfeld's moments. r²SCAN tends to spread a hole, and to distort the film too little about it. It may find none where a hybrid would, and the hybrids' single points may bind one too weakly. That, or a missed form, would make the correlation energy U too low. So a hole was also relaxed in HSE06 directly, with the metals pushed back from one O near the defect, and the spin set there. It began from r²SCAN's lowest minimum, or from the form with no hole, and r²SCAN's starts may include its result. In \"HSE06, relaxed\", levels and comparisons between sites take the lower of the two forms, unless that hole went over 4.2 Å away. Where it's over 0.1 eV the lower, those comparisons leave out the other methods' values that involve this charge, as a film's means always do. They leave out those values in every method where HSE06's hole didn't stay at the defect, and r²SCAN's lies over 0.2 eV above one that spread or went elsewhere. A formation energy has the Fermi level at the same method's conduction edge, counts O from ½O₂ at rest, and has Kumagai and Oba's correction for a charge's images. A level (q/q′) is the Fermi level at which those charges' lowest forms tie. Unless they say otherwise, levels are counted from the same method's conduction edge in the perfect cell, with its atoms at rest, so a positive one is in the band. The valence edge is that cell's highest filled level, and a level under it means that the holes would rather be in the band. Two charges' forms may lie at different places, and what is calculated from both then includes the energy of that move. A site that has no such form, as one that traps nothing, has no value. At 30 sites of ten such defects in three compositions, r²SCAN's search was repeated with up to twice the starts and other random shakes. Of their 55 forms, 51 kept their energy within 0.05 eV. The other four differed by 0.3 to 0.5 eV (20 to 35% of r²SCAN's mean gap), two each way, so a search can miss a lower form. In cells four times as large, relaxed again in r²SCAN at the lower cutoff and with no new search, 55 formation energies moved by 0.13 eV, and 39 levels by 0.12 (root mean squares; both about 9% of that gap). Those of charged added O, of two holes and of two trapped electrons moved by up to 0.5. At the same structures, 16 r²SCAN levels differed in VASP by 0.04 eV, and 47 formation energies by 0.08 (root mean squares; 3 and 6% of that gap). From each method's conduction edge, 27 two-electron levels of added O, and of N, F or Cl in an O's place, lay on average 0.60 eV higher in r²SCAN than in the RPA with G₀W₀'s edge, and 0.42 higher in HSE06 (20 and 14% of G₀W₀'s gap). DD-PBE0's and HISS's differed from the RPA's by 2 and 4% of it (root mean squares). No energy or level of this defect in an amorphous film was compared with a measurement, so those and their trends with composition are unchecked. We found no sound measured energy of a peroxide of In, Ga or Zn. In crystals, the enthalpies of making Li₂O₂, SrO₂ and BaO₂ from their metals' oxides and O₂ were compared with measured ones, at 298 K and with r²SCAN's harmonic modes. HSE06's were too high by 0.29 eV for each added O (a root mean square; 49% of their size), which misses our bar of 0.2 eV, DD-PBE0's by 49%, HISS's by 41% and r²SCAN's by 27%. HSE06's changes between metals were off by 17% of the measured changes, within our bar of 50%. HSE06's gap of amorphous InGaZnO₄ is 21% under measured ones, and DD-PBE0's and HISS's are 8 to 9% over."], "members": [{"member": "cell 1, site 114", "note": "Its own metals are InGa2.", "r²SCAN": 0.11}, {"member": "cell 1, site 81", "note": "Its own metals are InGa2.", "r²SCAN": 0.23}, {"member": "cell 2, site 125", "note": "Its own metals are Ga3.", "r²SCAN": -0.31}, {"member": "cell 2, site 98", "note": "Its own metals are Ga4.", "r²SCAN": 0.02}, {"member": "cell 3, site 161", "note": "Its own metals are Ga3.", "r²SCAN": -0.31}, {"member": "cell 3, site 95", "note": "Its own metals are InGa2.", "r²SCAN": 0.0}, {"member": "cell 4, site 140", "note": "Its own metals are InGa.", "r²SCAN": -0.1}, {"member": "cell 4, site 73", "note": "Its own metals are Ga3.", "r²SCAN": -0.74}, {"member": "cell 5, site 119", "note": "Its own metals are Ga2.", "r²SCAN": -0.3}, {"member": "cell 5, site 147", "note": "Its own metals are Ga2.", "r²SCAN": -0.3}, {"member": "cell 6, site 101", "note": "Its own metals are Ga3.", "r²SCAN": 0.24}, {"member": "cell 6, site 141", "note": "Its own metals are Ga2.", "r²SCAN": 0.28}, {"member": "cell 7, site 85", "note": "Its own metals are Ga2.", "r²SCAN": -0.04}, {"member": "cell 7, site 94", "note": "Its own metals are In2Ga.", "r²SCAN": -0.29}, {"member": "cell 8, site 93", "note": "Its own metals are InGa2.", "r²SCAN": -0.03}, {"member": "cell 8, site 99", "note": "Its own metals are Ga3.", "r²SCAN": 0.16}]}, {"quantity": "the formation energy at charge −2, in eV", "methods_and_checks": ["Plane-wave PAW DFT in our DFT code, in periodic amorphous cells of about 72 metal atoms that a learned potential quenched and r²SCAN relaxed. r²SCAN found the structures, and the hybrids are single points there. DD-PBE0 has 1/ε∞ of exact exchange, and HISS is a double range-separated hybrid. Each site is an O that was chosen at random, apart from its cell's others. \"HSE06, relaxed\" is no single point, but has each structure converged again in HSE06. At each charge DFT relaxed starting structures about the site. Where a first round of those gave a form of the wanted sort, with an even number of electrons, a learned potential proposed more. The lowest form of that sort was taken, which needn't be the lowest in the cell. Where hops were searched, it then settled, step by step, into any lower minimum that it reaches with its charge kept, either over less than 0.2 eV or, if that minimum is no hop away, by a way no higher than its lowest hop. The film wasn't annealed about it. At −2 the added O is an oxide ion like the rest, and is taken to be the one that is left over when all O are matched to the perfect film's sites by the least movement. At 0 two O are bonded, as a peroxide. The first starts lay within about 3.5 Å of the chosen O, and were followed wherever they relaxed to. The charge −1, which has one hole within 4.2 Å of the added O, was searched from their forms. A single hole counts as trapped if two atoms have at least 0.45 of its spin in r²SCAN, by Hirshfeld's moments. r²SCAN tends to spread a hole, and to distort the film too little about it. It may find none where a hybrid would, and the hybrids' single points may bind one too weakly. That, or a missed form, would make the correlation energy U too low. So a hole was also relaxed in HSE06 directly, with the metals pushed back from one O near the defect, and the spin set there. It began from r²SCAN's lowest minimum, or from the form with no hole, and r²SCAN's starts may include its result. In \"HSE06, relaxed\", levels and comparisons between sites take the lower of the two forms, unless that hole went over 4.2 Å away. Where it's over 0.1 eV the lower, those comparisons leave out the other methods' values that involve this charge, as a film's means always do. They leave out those values in every method where HSE06's hole didn't stay at the defect, and r²SCAN's lies over 0.2 eV above one that spread or went elsewhere. A formation energy has the Fermi level at the same method's conduction edge, counts O from ½O₂ at rest, and has Kumagai and Oba's correction for a charge's images. A level (q/q′) is the Fermi level at which those charges' lowest forms tie. Unless they say otherwise, levels are counted from the same method's conduction edge in the perfect cell, with its atoms at rest, so a positive one is in the band. The valence edge is that cell's highest filled level, and a level under it means that the holes would rather be in the band. Two charges' forms may lie at different places, and what is calculated from both then includes the energy of that move. A site that has no such form, as one that traps nothing, has no value. At 30 sites of ten such defects in three compositions, r²SCAN's search was repeated with up to twice the starts and other random shakes. Of their 55 forms, 51 kept their energy within 0.05 eV. The other four differed by 0.3 to 0.5 eV (20 to 35% of r²SCAN's mean gap), two each way, so a search can miss a lower form. In cells four times as large, relaxed again in r²SCAN at the lower cutoff and with no new search, 55 formation energies moved by 0.13 eV, and 39 levels by 0.12 (root mean squares; both about 9% of that gap). Those of charged added O, of two holes and of two trapped electrons moved by up to 0.5. At the same structures, 16 r²SCAN levels differed in VASP by 0.04 eV, and 47 formation energies by 0.08 (root mean squares; 3 and 6% of that gap). From each method's conduction edge, 27 two-electron levels of added O, and of N, F or Cl in an O's place, lay on average 0.60 eV higher in r²SCAN than in the RPA with G₀W₀'s edge, and 0.42 higher in HSE06 (20 and 14% of G₀W₀'s gap). DD-PBE0's and HISS's differed from the RPA's by 2 and 4% of it (root mean squares). No energy or level of this defect in an amorphous film was compared with a measurement, so those and their trends with composition are unchecked. We found no sound measured energy of a peroxide of In, Ga or Zn. In crystals, the enthalpies of making Li₂O₂, SrO₂ and BaO₂ from their metals' oxides and O₂ were compared with measured ones, at 298 K and with r²SCAN's harmonic modes. HSE06's were too high by 0.29 eV for each added O (a root mean square; 49% of their size), which misses our bar of 0.2 eV, DD-PBE0's by 49%, HISS's by 41% and r²SCAN's by 27%. HSE06's changes between metals were off by 17% of the measured changes, within our bar of 50%. HSE06's gap of amorphous InGaZnO₄ is 21% under measured ones, and DD-PBE0's and HISS's are 8 to 9% over."], "members": [{"member": "cell 1, site 114", "note": "Its own metals are InGa2. A form of it settled lower while its hops were searched."}, {"member": "cell 1, site 81", "note": "Its own metals are InGa3. A form of it settled lower while its hops were searched."}, {"member": "cell 2, site 125", "note": "Its own metals are InGa.", "r²SCAN": -1.37}, {"member": "cell 2, site 98", "note": "Its own metals are Ga4.", "r²SCAN": -1.59}, {"member": "cell 3, site 161", "note": "Its own metals are Ga3.", "r²SCAN": -1.52}, {"member": "cell 3, site 95", "note": "Its own metals are InGa2. A form of it settled lower while its hops were searched.", "r²SCAN": -1.44}, {"member": "cell 4, site 140", "note": "Its own metals are InGa2.", "r²SCAN": -1.73}, {"member": "cell 4, site 73", "note": "Its own metals are Ga3.", "r²SCAN": -2.57}, {"member": "cell 5, site 119", "note": "Its own metals are In2Ga.", "r²SCAN": -1.71}, {"member": "cell 5, site 147", "note": "Its own metals are In2Ga.", "r²SCAN": -1.7}, {"member": "cell 6, site 101", "note": "Its own metals are Ga3."}, {"member": "cell 6, site 141", "note": "Its own metals are Ga3.", "r²SCAN": -0.99}, {"member": "cell 7, site 85", "note": "Its own metals are Ga3.", "r²SCAN": -1.47}, {"member": "cell 7, site 94", "note": "Its own metals are In2Ga.", "r²SCAN": -1.67}, {"member": "cell 8, site 93", "note": "Its own metals are InGa3."}, {"member": "cell 8, site 99", "note": "Its own metals are InGa3. A form of it settled lower while its hops were searched."}]}, {"quantity": "the barrier of the lowest hop found at charge −2 (the spare oxide ion moves on), in eV"}]}